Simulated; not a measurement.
{"formula": "Rb2CaMnI6", "space_group": "R-3", "property": "magnetic ground state among collinear orders", "method": {"name": "r²SCAN+U+rVV10 (U = 1.7 eV on Mn)", "program": "dft", "known_error": "On oxides and halides with a U in our tests, it told rightly whether a magnet has a net moment or is an antiferromagnet in 158 of 184, missed measured ordered moments by 0.3 μB on average, and gave an order to 10 of 11 that really have none. Its competing phases and elements may have used any of our builds. Put on one zero, their energies agreed within 0.13 meV per atom in nine of ten, but about one magnetic run in fifty ended in another state."}, "notes": ["The moments are spins alone, and a site's is that within a sphere whose radius is about 0.4 of its atom's shortest bond.", "The values with spin–orbit coupling rest on a further run, with no atom moved and the spins started along c. All the others leave it out.", "In our tests on five chlorides and bromides, the gap in r²SCAN with a U was up to 1.5 eV too narrow.", "With spin–orbit coupling a gap in r²SCAN+U+rVV10 is usually too narrow, so it needn't be nearer the real one than the gap without."], "caution": "Some of these results are doubtful; see the notes after them.", "structure": {"cell": {"a": 8.417, "c": 19.867}, "sites": [["Rb", "6c", 0, 0, 0.2545], ["Ca", "3a", 0, 0, 0], ["Mn", "3b", 0, 0, 0.5], ["I", "18f", 0.0131, 0.4367, 0.2487]], "relaxed_in": "r²SCAN+U+rVV10 (U = 1.7 eV on Mn)", "starting_structure": "a calculated one from the Alexandria database"}, "values": {"magnetic_order": "antiferromagnetic", "kind_of_order_is_decided_in_this_method": true, "net_moment_μB_per_formula_unit": 0.0, "site_moments_μB": {"Mn": [4.63, -4.63]}, "with_spin_orbit": {"sizes_of_spin_moments_μB": {"Mn": 4.63}}, "without_it_on_the_same_k_points": {"sizes_of_spin_moments_μB": {"Mn": 4.63}}, "list_of_orders": [{"order": "the ground state's order (spins opposed in all of the Mn–Mn pairs at 8.21 Å)", "energy_meV_per_magnetic_atom": -1.4}, {"order": "spins opposed in 1/3 of the Mn–Mn pairs at 8.21 Å", "energy_meV_per_magnetic_atom": -1.0}, {"order": "spins opposed in 2/3 of the Mn–Mn pairs at 8.21 Å", "energy_meV_per_magnetic_atom": -0.7}, {"order": "parallel spins", "energy_meV_per_magnetic_atom": 0}]}, "ground_state": {"method": "r²SCAN+U+rVV10", "program": "dft", "energy_above_hull_meV_per_atom": 39}, "notes_on_the_results": {"notes": ["By their coarse meshes of k-points, the list's energies can be several meV off.", "Spins are opposed in all of the Mn–Mn pairs at 8.21 Å and in none at 8.42 Å. The spins form alternating (001) layers, 6.6 Å apart. With its spins parallel, the net moment is 5.00 μB per formula unit, which counts the spin outside the spheres too. The spins lie 8.2 Å or more apart and hardly couple, so they would be paramagnetic at all but the lowest temperatures.", "This is the lowest state found from four collinear starts. The list's distances and energies, per Mn, are from rougher runs with fewer k-points, on the structure relaxed from parallel spins. With the full k-points, and relaxed only where that promised a gain, this state lies 1.0 meV per Mn below parallel spins. Relaxing this order promised next to no gain, so its structure is the one to which the parallel start relaxed.", "The ground state's band edges weren't searched for again with spin–orbit coupling, so its gap with that may be too wide."]}}